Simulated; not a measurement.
{"formula": "Al8Si", "space_group": "I4/mmm", "property": "phonon-limited electrical resistivity", "method": {"name": "Harmonic phonons and their coupling to the electrons by linear response in r²SCAN, without spin–orbit coupling, and then the Boltzmann equation, whose result our own script scales to the converged plasma energy", "program": "dft", "known_error": "In our tests it gave 0.35 to 1.6 times the measured resistivities of 37 compounds, and typically 0.85 times."}, "notes": ["The mesh of phonons stands for a supercell 12 Å wide. The electrons' smearing of 0.4 eV, with which the phonons were calculated, can hide a weak charge-density wave. For the sums over the Fermi surface, the phonons and their coupling were interpolated onto a much denser mesh.", "The resistivity that is given without an axis is the inverse of the conductivity's mean over directions, the mean free path is a mean too, and the plasma energy a root mean square.", "In our tests on 20 superconductors, λ in r²SCAN was typically 1.5 times the value inferred from experiment."], "caution": "Some of these results are doubtful; see the notes after them.", "structure": {"cell": {"a": 8.403, "c": 3.987}, "sites": [["Al", "8h", 0.3341, 0.3341, 0], ["Al", "8i", 0.3322, 0, 0], ["Si", "2a", 0, 0, 0]], "relaxed_in": "r²SCAN", "starting_structure": "a calculated one from the Alexandria database"}, "values": {"resistivity_300K_microohm_cm": 4.4, "resistivity_by_axis_300K_microohm_cm": {"a": 4.3, "c": 4.5}, "resistivity_rise_300K_percent_per_K": 0.39, "resistivity_77K_microohm_cm": 0.48, "resistivity_of_8nm_wire_along_best_of_three_axes_300K_microohm_cm": 12, "current_weighted_mean_free_path_300K_nm": 15, "drude_lifetime_300K_fs": 9.5, "electronic_thermal_conductivity_by_wiedemann_franz_300K_W_per_m_K": 170, "plasma_energy_eV": 10.8, "plasma_energy_by_axis_eV": {"a": 11, "c": 11}, "root_mean_square_fermi_speed_1e6_m_per_s": 1.38, "states_of_both_spins_at_fermi_level_per_eV_per_atom": 0.37, "electron_phonon_coupling_lambda": 0.54, "transport_electron_phonon_coupling": 0.48, "phonon_energy_below_which_half_of_the_transport_coupling_lies_meV": 23, "phonon_energy_below_which_half_of_the_resistivity_at_77K_lies_meV": 19}, "ground_state": {"method": "r²SCAN", "program": "dft", "energy_above_hull_meV_per_atom": 64, "magnetic_order": "none"}, "notes_on_the_results": {"notes": ["In μΩ cm, the resistivity is 1207 times the transport coupling, λ_tr, over the square of the plasma energy in eV, times 0.92 for how fully 300 K excites the phonons, and times 0.96 for the rest: the current favours the states that scatter least, and the bands change within kT of the Fermi level. The rise with temperature and the value at 77 K are by Ziman's formula, which at 77 K lay 10 to 80% above the full Boltzmann equation in our tests.", "The wire is a square one along a, the best of three directions at right angles, whose walls scatter every electron diffusely. Wires in other directions may differ: in our two tests on cubic metals, they gave up to 7% more in NiAl, and about twice as much in ReO₃.", "The mean free path isn't scaled to the converged plasma energy, and its convergence with the mesh for the Fermi surface wasn't checked. With an eighth of the points on the mesh for the Fermi surface, the resistivity comes out within 1%, and the wire's differs by under 1%. The full mesh's density of states is within 3% of the converged one. The phonons' own mesh wasn't refined. The phonons were calculated directly at none of the wavevectors that would double the primitive cell, so an instability there could be missed."]}, "run_times": {"this_property": ["r²SCAN single point (9 atoms, 81 k-points): 3 s on 4 vCPUs (Intel Xeon Platinum 8488C).", "r²SCAN relaxation, 2 runs (9 atoms, 4 steps): 7 s (648 k-points) and 9 s (320 k-points) on 4 vCPUs (Intel Xeon).", "r²SCAN DFPT electron–phonon coupling with its ground state, Boltzmann resistivity and Eliashberg equations (9 atoms, 9×9×9 k-mesh, 3×3×3 q-mesh, 22×22×22 fine k- and q-mesh): 51 min on 60 vCPUs (Intel Xeon).", "Together these used 51 vCPU-hours."]}}